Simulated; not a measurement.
{"material": "amorphous Al₀.₆Zr₀.₄O₁.₄₆N₀.₁₆ on GaN", "family": "amorphous insulators on GaN and silicon carbide", "design": {"channel": "GaN", "host": "Al", "guest": "Zr", "share": 0.4, "nitrogen": 0.1}, "what": "one periodic stack of amorphous Al₀.₆Zr₀.₄O₁.₄₆N₀.₁₆ and GaN(0001), with two interfaces", "formula": "Al27Ga120Zr18H18N127O75", "method": "Quenched from the melt with the learned potential PET-MAD, and partly relaxed in r²SCAN with the channel's inner planes held. The barriers use this stack's line-up, HSE06 edges for the channel, and dielectric-dependent PBE0 edges for the vibrating glass. The channel is two mirrored halves, whose backs are capped with hydrogen and face each other across a gap.", "check_against_measurements": {"summary": "Barriers for holes were compared with 18 photoemission values from three groups, mostly of simple oxides on GaN. A change of insulator within one group's values was 0.63 eV off, against 1.03 eV for predicting no change, but among the metal oxides alone it was hardly better than predicting no change. Barriers for electrons failed the same check (1.6 eV off, no better than no change), and oxynitrides, the interface's own dipole and the other properties are unchecked.", "properties": {"barrier for holes": {"bar": "missed, with an error in a change of 0.63 eV, where 0.5 was allowed and predicting no change gives 1.03", "least_change_taken_as_resolved": "0.65 eV"}}, "failed": {"barrier for electrons": "an error in a change of 1.63 eV, against a bar of 0.50 and 1.60 for predicting no change"}}, "known_limit": "Against 12 measured cases on GaN and SiC, ten of this method's conduction edges were within about 0.8 eV, as often high as low. MgO's was about 3 eV too low, and that of an oxide of Al and Ti 1.5 eV too high. So a change in the barrier for electrons between insulators was no better than predicting none.", "caveats": ["By our own rule, a cell is partly crystallised if its cations' strongest Bragg peak is over half a perfect crystal's. Glassy ones have 0.15 to 0.4 of it, and some lie between.", "The hybrid's gaps of these glasses can miss those of real films by about 2 eV either way. Silica's is 9.9 eV against a measured 8.9 (Afanas'ev and Stesmans, 2000), and MgO's barriers on GaN are 2.3 eV for holes and 0.1 for electrons, against a measured 1.2 and 2.8 (Supardan and colleagues, 2019)."], "against_photoemission": "This very pair wasn't compared. In the check's Al₂O₃ on GaN, the insulator's conduction edge over the channel's valence edge is 0.13 eV above the median of 3 series of measurements (whose values span 0.8 eV), and the barrier for holes is within 0.1 eV of the median of 2 series of measurements (whose values span 0.8 eV). In the check's Al₀.₆₄Ti₀.₃₆O₁.₆₈ on GaN, the insulator's conduction edge over the channel's valence edge is 1.55 eV above one group's measured value, and the barrier for holes is 0.66 eV above one group's measured value. Nitrogen moves the valence edge, and this design may miss by another amount.", "quench_ps": 13.8, "partly_crystallised": false, "strongest_bragg_peak_of_the_cations": 0.245, "barriers_ev": {"electrons": 1.454, "holes": 1.143}, "r2scan_gap_at_one_k_point_ev": 2.157, "largest_force_left_ev_angstrom": 0.155, "structure_from_learned_potential": {"lattice_angstrom": [[9.567, 5.524, 0.0], [-9.567, 5.524, 0.0], [0.0, 0.0, 46.312]], "sites_fractional": [["Ga", 0.9975, 0.499, 0.6072], ["Ga", 0.166, 0.8344, 0.6071], ["Ga", 0.0018, 0.0063, 0.6036], ["Ga", 0.1672, 0.3323, 0.6085], ["Ga", 0.3299, 0.6631, 0.6058], ["Ga", 0.3349, 0.1686, 0.6052], ["Ga", 0.4954, 0.502, 0.6046], ["Ga", 0.6707, 0.8338, 0.6058], ["Ga", 0.5019, 0.0002, 0.6034], ["Ga", 0.6642, 0.3298, 0.6053], ["Ga", 0.8287, 0.6617, 0.605], ["Ga", 0.8324, 0.1649, 0.6067], ["N", 0.1646, 0.6668, 0.5927], ["N", 0.3331, 0.0004, 0.5919], ["N", 0.1715, 0.1716, 0.5911], ["N", 0.3269, 0.4981, 0.5916], ["N", 0.4996, 0.8293, 0.5925], ["N", 0.5008, 0.3364, 0.5921], ["N", 0.6648, 0.6662, 0.5911], ["N", 0.8318, 0.0005, 0.5909], ["N", 0.6678, 0.1662, 0.5911], ["N", 0.831, 0.4963, 0.5914], ["N", 0.9986, 0.8333, 0.5934], ["N", 0.0008, 0.332, 0.5939], ["Ga", 0.1661, 0.6664, 0.5503], ["Ga", 0.3328, 0.0001, 0.5498], ["Ga", 0.1679, 0.1685, 0.5496], ["Ga", 0.3317, 0.4992, 0.5498], ["Ga", 0.5001, 0.832, 0.5499], ["Ga", 0.5004, 0.3339, 0.5498], ["Ga", 0.6665, 0.6668, 0.5495], ["Ga", 0.8327, 0.0002, 0.5495], ["Ga", 0.6677, 0.1671, 0.5494], ["Ga", 0.8332, 0.4992, 0.5498], ["Ga", 1.0, 0.8331, 0.5503], ["Ga", 0.0006, 0.3331, 0.5509], ["N", 0.0, 0.5, 0.5359], ["N", 0.1667, 0.8333, 0.5359], ["N", 0.0, 0.0, 0.5359], ["N", 0.1667, 0.3333, 0.5359], ["N", 0.3333, 0.6667, 0.5359], ["N", 0.3333, 0.1667, 0.5359], ["N", 0.5, 0.5, 0.5359], ["N", 0.6667, 0.8333, 0.5359], ["N", 0.5, 0.0, 0.5359], ["N", 0.6667, 0.3333, 0.5359], ["N", 0.8333, 0.6667, 0.5359], ["N", 0.8333, 0.1667, 0.5359], ["Ga", 0.0, 0.5, 0.4937], ["Ga", 0.1667, 0.8333, 0.4937], ["Ga", 0.0, 0.0, 0.4937], ["Ga", 0.1667, 0.3333, 0.4937], ["Ga", 0.3333, 0.6667, 0.4937], ["Ga", 0.3333, 0.1667, 0.4937], ["Ga", 0.5, 0.5, 0.4937], ["Ga", 0.6667, 0.8333, 0.4937], ["Ga", 0.5, 0.0, 0.4937], ["Ga", 0.6667, 0.3333, 0.4937], ["Ga", 0.8333, 0.6667, 0.4937], ["Ga", 0.8333, 0.1667, 0.4937], ["N", 0.1667, 0.6667, 0.4799], ["N", 0.3333, 1.0, 0.4799], ["N", 0.1667, 0.1667, 0.4799], ["N", 0.3333, 0.5, 0.4799], ["N", 0.5, 0.8333, 0.4799], ["N", 0.5, 0.3333, 0.4799], ["N", 0.6667, 0.6667, 0.4799], ["N", 0.8333, 1.0, 0.4799], ["N", 0.6667, 0.1667, 0.4799], ["N", 0.8333, 0.5, 0.4799], ["N", 0.0, 0.8333, 0.4799], ["N", 1.0, 0.3333, 0.4799], ["Ga", 0.1667, 0.6667, 0.4376], ["Ga", 0.3333, 1.0, 0.4376], ["Ga", 0.1667, 0.1667, 0.4376], ["Ga", 0.3333, 0.5, 0.4376], ["Ga", 0.5, 0.8333, 0.4376], ["Ga", 0.5, 0.3333, 0.4376], ["Ga", 0.6667, 0.6667, 0.4376], ["Ga", 0.8333, 1.0, 0.4376], ["Ga", 0.6667, 0.1667, 0.4376], ["Ga", 0.8333, 0.5, 0.4376], ["Ga", 0.0, 0.8333, 0.4376], ["Ga", 1.0, 0.3333, 0.4376], ["N", 0.0, 0.5, 0.4238], ["N", 0.1667, 0.8333, 0.4238], ["N", 0.0, 0.0, 0.4238], ["N", 0.1667, 0.3333, 0.4238], ["N", 0.3333, 0.6667, 0.4238], ["N", 0.3333, 0.1667, 0.4238], ["N", 0.5, 0.5, 0.4238], ["N", 0.6667, 0.8333, 0.4238], ["N", 0.5, 0.0, 0.4238], ["N", 0.6667, 0.3333, 0.4238], ["N", 0.8333, 0.6667, 0.4238], ["N", 0.8333, 0.1667, 0.4238], ["Ga", 0.0, 0.5, 0.3815], ["Ga", 0.1667, 0.8333, 0.3815], ["Ga", 0.0, 0.0, 0.3815], ["Ga", 0.1667, 0.3333, 0.3815], ["Ga", 0.3333, 0.6667, 0.3815], ["Ga", 0.3333, 0.1667, 0.3815], ["Ga", 0.5, 0.5, 0.3815], ["Ga", 0.6667, 0.8333, 0.3815], ["Ga", 0.5, 0.0, 0.3815], ["Ga", 0.6667, 0.3333, 0.3815], ["Ga", 0.8333, 0.6667, 0.3815], ["Ga", 0.8333, 0.1667, 0.3815], ["N", 0.1667, 0.6667, 0.3677], ["N", 0.3333, 1.0, 0.3677], ["N", 0.1667, 0.1667, 0.3677], ["N", 0.3333, 0.5, 0.3677], ["N", 0.5, 0.8333, 0.3677], ["N", 0.5, 0.3333, 0.3677], ["N", 0.6667, 0.6667, 0.3677], ["N", 0.8333, 1.0, 0.3677], ["N", 0.6667, 0.1667, 0.3677], ["N", 0.8333, 0.5, 0.3677], ["N", 0.0, 0.8333, 0.3677], ["N", 1.0, 0.3333, 0.3677], ["H", 0.3333, 1.0, 0.3457], ["H", 0.1667, 0.1667, 0.3457], ["H", 0.3333, 0.5, 0.3457], ["H", 0.5, 0.8333, 0.3457], ["H", 0.6667, 0.6667, 0.3457], ["H", 0.6667, 0.1667, 0.3457], ["H", 0.8333, 0.5, 0.3457], ["H", 0.0, 0.8333, 0.3457], ["H", 1.0, 0.3333, 0.3457], ["Ga", 0.0102, 0.5081, 0.0009], ["Ga", 0.1687, 0.837, 0.9998], ["Ga", 0.0011, 0.0029, 0.0003], ["Ga", 0.1715, 0.3339, 0.0032], ["Ga", 0.3396, 0.6755, 0.001], ["Ga", 0.3296, 0.1606, 0.0008], ["Ga", 0.4999, 0.4991, 0.0013], ["Ga", 0.6709, 0.8376, 0.9991], ["Ga", 0.5097, 0.0088, 0.9983], ["Ga", 0.6719, 0.3371, 0.0008], ["Ga", 0.8359, 0.6715, 0.0016], ["Ga", 0.8425, 0.1771, 0.9997], ["N", 0.1727, 0.6746, 0.0148], ["N", 0.3388, 0.9996, 0.0134], ["N", 0.1669, 0.1651, 0.0154], ["N", 0.3371, 0.506, 0.0141], ["N", 0.5081, 0.841, 0.0138], ["N", 0.5001, 0.33, 0.0137], ["N", 0.6661, 0.6686, 0.0141], ["N", 0.8357, 0.006, 0.013], ["N", 0.6747, 0.1737, 0.0141], ["N", 0.8396, 0.505, 0.0134], ["N", 0.0029, 0.8366, 0.0144], ["N", 0.0068, 0.3403, 0.0149], ["Ga", 0.1675, 0.668, 0.0564], ["Ga", 0.3344, 0.9995, 0.0557], ["Ga", 0.1664, 0.1657, 0.0569], ["Ga", 0.3342, 0.5014, 0.0564], ["Ga", 0.5017, 0.835, 0.0558], ["Ga", 0.4999, 0.3323, 0.0561], ["Ga", 0.6664, 0.6674, 0.0562], ["Ga", 0.8335, 0.0009, 0.0556], ["Ga", 0.6676, 0.1671, 0.056], ["Ga", 0.8343, 0.5005, 0.0561], ["Ga", 0.0009, 0.8339, 0.0563], ["Ga", 0.0002, 0.3339, 0.0566], ["N", 0.0, 0.5, 0.0699], ["N", 0.1667, 0.8333, 0.0699], ["N", 0.0, 0.0, 0.0699], ["N", 0.1667, 0.3333, 0.0699], ["N", 0.3333, 0.6667, 0.0699], ["N", 0.3333, 0.1667, 0.0699], ["N", 0.5, 0.5, 0.0699], ["N", 0.6667, 0.8333, 0.0699], ["N", 0.5, 0.0, 0.0699], ["N", 0.6667, 0.3333, 0.0699], ["N", 0.8333, 0.6667, 0.0699], ["N", 0.8333, 0.1667, 0.0699], ["Ga", 0.0, 0.5, 0.1122], ["Ga", 0.1667, 0.8333, 0.1122], ["Ga", 0.0, 0.0, 0.1122], ["Ga", 0.1667, 0.3333, 0.1122], ["Ga", 0.3333, 0.6667, 0.1122], ["Ga", 0.3333, 0.1667, 0.1122], ["Ga", 0.5, 0.5, 0.1122], ["Ga", 0.6667, 0.8333, 0.1122], ["Ga", 0.5, 0.0, 0.1122], ["Ga", 0.6667, 0.3333, 0.1122], ["Ga", 0.8333, 0.6667, 0.1122], ["Ga", 0.8333, 0.1667, 0.1122], ["N", 0.1667, 0.6667, 0.126], ["N", 0.3333, 1.0, 0.126], ["N", 0.1667, 0.1667, 0.126], ["N", 0.3333, 0.5, 0.126], ["N", 0.5, 0.8333, 0.126], ["N", 0.5, 0.3333, 0.126], ["N", 0.6667, 0.6667, 0.126], ["N", 0.8333, 1.0, 0.126], ["N", 0.6667, 0.1667, 0.126], ["N", 0.8333, 0.5, 0.126], ["N", 0.0, 0.8333, 0.126], ["N", 1.0, 0.3333, 0.126], ["Ga", 0.1667, 0.6667, 0.1682], ["Ga", 0.3333, 1.0, 0.1682], ["Ga", 0.1667, 0.1667, 0.1682], ["Ga", 0.3333, 0.5, 0.1682], ["Ga", 0.5, 0.8333, 0.1682], ["Ga", 0.5, 0.3333, 0.1682], ["Ga", 0.6667, 0.6667, 0.1682], ["Ga", 0.8333, 1.0, 0.1682], ["Ga", 0.6667, 0.1667, 0.1682], ["Ga", 0.8333, 0.5, 0.1682], ["Ga", 0.0, 0.8333, 0.1682], ["Ga", 1.0, 0.3333, 0.1682], ["N", 0.0, 0.5, 0.1821], ["N", 0.1667, 0.8333, 0.1821], ["N", 0.0, 0.0, 0.1821], ["N", 0.1667, 0.3333, 0.1821], ["N", 0.3333, 0.6667, 0.1821], ["N", 0.3333, 0.1667, 0.1821], ["N", 0.5, 0.5, 0.1821], ["N", 0.6667, 0.8333, 0.1821], ["N", 0.5, 0.0, 0.1821], ["N", 0.6667, 0.3333, 0.1821], ["N", 0.8333, 0.6667, 0.1821], ["N", 0.8333, 0.1667, 0.1821], ["Ga", 0.0, 0.5, 0.2243], ["Ga", 0.1667, 0.8333, 0.2243], ["Ga", 0.0, 0.0, 0.2243], ["Ga", 0.1667, 0.3333, 0.2243], ["Ga", 0.3333, 0.6667, 0.2243], ["Ga", 0.3333, 0.1667, 0.2243], ["Ga", 0.5, 0.5, 0.2243], ["Ga", 0.6667, 0.8333, 0.2243], ["Ga", 0.5, 0.0, 0.2243], ["Ga", 0.6667, 0.3333, 0.2243], ["Ga", 0.8333, 0.6667, 0.2243], ["Ga", 0.8333, 0.1667, 0.2243], ["N", 0.1667, 0.6667, 0.2381], ["N", 0.3333, 1.0, 0.2381], ["N", 0.1667, 0.1667, 0.2381], ["N", 0.3333, 0.5, 0.2381], ["N", 0.5, 0.8333, 0.2381], ["N", 0.5, 0.3333, 0.2381], ["N", 0.6667, 0.6667, 0.2381], ["N", 0.8333, 1.0, 0.2381], ["N", 0.6667, 0.1667, 0.2381], ["N", 0.8333, 0.5, 0.2381], ["N", 0.0, 0.8333, 0.2381], ["N", 1.0, 0.3333, 0.2381], ["H", 0.3333, 1.0, 0.2602], ["H", 0.1667, 0.1667, 0.2602], ["H", 0.3333, 0.5, 0.2602], ["H", 0.5, 0.8333, 0.2602], ["H", 0.6667, 0.6667, 0.2602], ["H", 0.6667, 0.1667, 0.2602], ["H", 0.8333, 0.5, 0.2602], ["H", 0.0, 0.8333, 0.2602], ["H", 1.0, 0.3333, 0.2602], ["O", 0.2158, 0.367, 0.799], ["O", 0.4693, 0.5045, 0.8693], ["O", 0.2772, 0.1215, 0.9621], ["O", 0.56, 0.2938, 0.8416], ["O", 0.1666, 0.0029, 0.785], ["O", 0.7038, 0.6987, 0.9104], ["Al", 0.1871, 0.0842, 0.8712], ["O", 0.1016, 0.6787, 0.7421], ["O", 0.5462, 0.5853, 0.7995], ["Al", 0.4608, 0.0652, 0.721], ["Al", 0.5694, 0.6733, 0.8845], ["O", 0.4783, 0.0919, 0.8008], ["Al", 0.2035, 0.7113, 0.9429], ["O", 0.0664, 0.069, 0.6898], ["O", 0.39, 0.1532, 0.7404], ["O", 0.6396, 0.2908, 0.6451], ["Al", 0.3063, 0.7228, 0.8875], ["O", 0.1552, 0.5825, 0.9119], ["O", 0.3347, 0.2808, 0.6926], ["O", 0.4884, 0.4594, 0.9619], ["Al", 0.5207, 0.9856, 0.7789], ["O", 0.6865, 0.0259, 0.9096], ["O", 0.8651, 0.9788, 0.7551], ["Al", 0.3972, 0.5873, 0.7271], ["O", 0.5006, 0.1408, 0.6871], ["O", 0.4032, 0.4477, 0.7467], ["N", 0.5055, 0.3608, 0.9116], ["O", 0.8927, 0.6196, 0.7008], ["O", 0.7329, 0.6174, 0.8543], ["Al", 0.4792, 0.1167, 0.8384], ["O", 0.1532, 0.8306, 0.9588], ["Zr", 0.6205, 0.4098, 0.8745], ["O", 0.1788, 0.3197, 0.9637], ["O", 0.3342, 0.1875, 0.6449], ["O", 0.2034, 0.0917, 0.91], ["Al", 0.1194, 0.5165, 0.7331], ["O", 0.3354, 0.9072, 0.7679], ["Zr", 0.346, 0.8421, 0.6649], ["O", 0.9051, 0.3311, 0.8487], ["O", 0.6658, 0.0044, 0.6896], ["O", 0.5613, 0.7659, 0.7393], ["Zr", 0.9048, 0.7295, 0.8827], ["O", 0.9237, 0.3108, 0.9068], ["Al", 0.5692, 0.9069, 0.7191], ["Al", 0.1871, 0.1859, 0.6642], ["O", 0.7104, 0.8342, 0.6451], ["O", 0.0436, 0.9044, 0.7307], ["O", 0.8804, 0.0779, 0.8533], ["Al", 0.8908, 0.7579, 0.7168], ["O", 0.1979, 0.3481, 0.6497], ["Zr", 0.0733, 0.2887, 0.8337], ["N", 0.1914, 0.2413, 0.8583], ["Al", 0.328, 0.2743, 0.7301], ["O", 0.2373, 0.3842, 0.9125], ["Al", 0.9258, 0.9744, 0.8318], ["Al", 0.167, 0.1778, 0.7851], ["O", 0.0626, 0.7288, 0.8059], ["Al", 0.8273, 0.8229, 0.9425], ["Zr", 0.1831, 0.8234, 0.8396], ["Zr", 0.7085, 0.1998, 0.9354], ["O", 0.8791, 0.2336, 0.9605], ["O", 0.4743, 0.5306, 0.6432], ["Al", 0.3187, 0.5146, 0.6676], ["O", 0.8056, 0.6724, 0.9621], ["Al", 0.1277, 0.9692, 0.9408], ["O", 0.9654, 0.376, 0.7446], ["Zr", 0.0749, 0.3849, 0.9381], ["O", 0.5088, 0.9923, 0.6437], ["Al", 0.5182, 0.8586, 0.836], ["Zr", 0.9995, 0.4859, 0.8786], ["Zr", 0.046, 0.7973, 0.768], ["Zr", 0.8191, 0.4787, 0.6704], ["Al", 0.3501, 0.0949, 0.7774], ["N", 0.556, 0.0405, 0.9586], ["O", 0.2897, 0.6222, 0.7513], ["O", 0.1938, 0.8462, 0.6468], ["Zr", 0.8582, 0.0079, 0.6707], ["O", 0.0195, 0.0712, 0.6406], ["O", 0.9709, 0.4985, 0.6457], ["N", 0.3394, 0.7846, 0.8492], ["O", 0.6808, 0.8397, 0.9579], ["Zr", 0.7194, 0.809, 0.7693], ["O", 0.9117, 0.1261, 0.7107], ["Al", 0.6527, 0.141, 0.6652], ["O", 0.3198, 0.6605, 0.6477], ["O", 0.4531, 0.7115, 0.9013], ["Zr", 0.3263, 0.2892, 0.9351], ["O", 0.7739, 0.2898, 0.6916], ["O", 0.0195, 0.1121, 0.8075], ["O", 0.3581, 0.2566, 0.7884], ["O", 0.4708, 0.6165, 0.6922], ["O", 0.6939, 0.3569, 0.9598], ["O", 0.3051, 0.0385, 0.8527], ["O", 0.1575, 0.1916, 0.7466], ["O", 0.9825, 0.9708, 0.9609], ["Zr", 0.7612, 0.1474, 0.8723], ["O", 0.8018, 0.8249, 0.812], ["Al", 0.015, 0.0548, 0.7271], ["O", 0.2214, 0.5046, 0.7037], ["Al", 0.6557, 0.6755, 0.8284], ["N", 0.0623, 0.6951, 0.8716], ["O", 0.669, 0.2501, 0.8929], ["O", 0.7875, 0.6188, 0.6436], ["O", 0.9715, 0.8454, 0.9181], ["O", 0.8316, 0.7141, 0.7558], ["Al", 0.2861, 0.4119, 0.8756], ["Al", 0.2855, 0.7757, 0.7423], ["Al", 0.395, 0.4349, 0.7862], ["O", 0.793, 0.8138, 0.6965], ["O", 0.3506, 0.7163, 0.9619], ["O", 0.6076, 0.7753, 0.8518], ["O", 0.6125, 0.4499, 0.6829], ["O", 0.1741, 0.4767, 0.8619], ["N", 0.607, 0.0628, 0.7443], ["N", 0.384, 0.8698, 0.7103], ["Al", 0.48, 0.2787, 0.6706], ["O", 0.0675, 0.5382, 0.9619], ["O", 0.8015, 0.139, 0.6462], ["Zr", 0.8113, 0.2118, 0.7261], ["O", 0.5857, 0.0399, 0.8481], ["Zr", 0.6461, 0.6434, 0.6692], ["Zr", 0.5224, 0.8687, 0.9354], ["Zr", 0.6614, 0.4991, 0.9381], ["O", 0.0251, 0.9264, 0.8559], ["O", 0.3291, 0.8391, 0.9166], ["O", 0.8162, 0.5241, 0.8994], ["O", 0.5718, 0.8839, 0.7987]]}, "structure_after_r2scan": {"lattice_angstrom": [[9.567, 5.524, 0.0], [-9.567, 5.524, 0.0], [0.0, 0.0, 46.312]], "sites_fractional": [["Ga", 0.9958, 0.4967, 0.6069], ["Ga", 0.1648, 0.8327, 0.6068], ["Ga", 0.0, 0.0043, 0.6036], ["Ga", 0.1657, 0.3302, 0.6083], ["Ga", 0.3285, 0.6613, 0.6057], ["Ga", 0.3331, 0.1665, 0.6051], ["Ga", 0.4938, 0.5003, 0.6044], ["Ga", 0.6692, 0.8311, 0.6057], ["Ga", 0.5001, 0.9978, 0.6032], ["Ga", 0.6623, 0.3269, 0.6053], ["Ga", 0.8266, 0.6587, 0.6051], ["Ga", 0.8307, 0.1623, 0.6067], ["N", 0.1633, 0.6651, 0.5926], ["N", 0.3319, 0.9989, 0.5918], ["N", 0.1699, 0.1698, 0.591], ["N", 0.325, 0.4962, 0.5914], ["N", 0.4983, 0.8273, 0.5924], ["N", 0.4994, 0.3345, 0.5921], ["N", 0.6636, 0.664, 0.5909], ["N", 0.8304, 0.9985, 0.5909], ["N", 0.6665, 0.1639, 0.591], ["N", 0.8293, 0.4939, 0.5913], ["N", 0.9967, 0.8311, 0.5935], ["N", 0.9994, 0.3297, 0.5938], ["Ga", 0.166, 0.6662, 0.5503], ["Ga", 0.3327, 1.0, 0.5497], ["Ga", 0.1677, 0.1684, 0.5496], ["Ga", 0.3314, 0.4991, 0.5497], ["Ga", 0.5, 0.8318, 0.55], ["Ga", 0.5003, 0.3338, 0.5499], ["Ga", 0.6665, 0.6666, 0.5495], ["Ga", 0.8325, 0.0001, 0.5495], ["Ga", 0.6676, 0.1669, 0.5494], ["Ga", 0.8329, 0.499, 0.5498], ["Ga", 0.9997, 0.8328, 0.5503], ["Ga", 0.0004, 0.3328, 0.551], ["N", 0.0, 0.5, 0.5359], ["N", 0.1667, 0.8333, 0.5359], ["N", 0.0, 0.0, 0.5359], ["N", 0.1667, 0.3333, 0.5359], ["N", 0.3333, 0.6667, 0.5359], ["N", 0.3333, 0.1667, 0.5359], ["N", 0.5, 0.5, 0.5359], ["N", 0.6667, 0.8333, 0.5359], ["N", 0.5, 0.0, 0.5359], ["N", 0.6667, 0.3333, 0.5359], ["N", 0.8333, 0.6667, 0.5359], ["N", 0.8333, 0.1667, 0.5359], ["Ga", 0.0, 0.5, 0.4937], ["Ga", 0.1667, 0.8333, 0.4937], ["Ga", 0.0, 0.0, 0.4937], ["Ga", 0.1667, 0.3333, 0.4937], ["Ga", 0.3333, 0.6667, 0.4937], ["Ga", 0.3333, 0.1667, 0.4937], ["Ga", 0.5, 0.5, 0.4937], ["Ga", 0.6667, 0.8333, 0.4937], ["Ga", 0.5, 0.0, 0.4937], ["Ga", 0.6667, 0.3333, 0.4937], ["Ga", 0.8333, 0.6667, 0.4937], ["Ga", 0.8333, 0.1667, 0.4937], ["N", 0.1667, 0.6667, 0.4799], ["N", 0.3333, 1.0, 0.4799], ["N", 0.1667, 0.1667, 0.4799], ["N", 0.3333, 0.5, 0.4799], ["N", 0.5, 0.8333, 0.4799], ["N", 0.5, 0.3333, 0.4799], ["N", 0.6667, 0.6667, 0.4799], ["N", 0.8333, 1.0, 0.4799], ["N", 0.6667, 0.1667, 0.4799], ["N", 0.8333, 0.5, 0.4799], ["N", 0.0, 0.8333, 0.4799], ["N", 1.0, 0.3333, 0.4799], ["Ga", 0.1667, 0.6667, 0.4376], ["Ga", 0.3333, 1.0, 0.4376], ["Ga", 0.1667, 0.1667, 0.4376], ["Ga", 0.3333, 0.5, 0.4376], ["Ga", 0.5, 0.8333, 0.4376], ["Ga", 0.5, 0.3333, 0.4376], ["Ga", 0.6667, 0.6667, 0.4376], ["Ga", 0.8333, 1.0, 0.4376], ["Ga", 0.6667, 0.1667, 0.4376], ["Ga", 0.8333, 0.5, 0.4376], ["Ga", 0.0, 0.8333, 0.4376], ["Ga", 1.0, 0.3333, 0.4376], ["N", 0.0, 0.5, 0.4238], ["N", 0.1667, 0.8333, 0.4238], ["N", 0.0, 0.0, 0.4238], ["N", 0.1667, 0.3333, 0.4238], ["N", 0.3333, 0.6667, 0.4238], ["N", 0.3333, 0.1667, 0.4238], ["N", 0.5, 0.5, 0.4238], ["N", 0.6667, 0.8333, 0.4238], ["N", 0.5, 0.0, 0.4238], ["N", 0.6667, 0.3333, 0.4238], ["N", 0.8333, 0.6667, 0.4238], ["N", 0.8333, 0.1667, 0.4238], ["Ga", 0.0, 0.5, 0.3815], ["Ga", 0.1667, 0.8333, 0.3815], ["Ga", 0.0, 0.0, 0.3815], ["Ga", 0.1667, 0.3333, 0.3815], ["Ga", 0.3333, 0.6667, 0.3815], ["Ga", 0.3333, 0.1667, 0.3815], ["Ga", 0.5, 0.5, 0.3815], ["Ga", 0.6667, 0.8333, 0.3815], ["Ga", 0.5, 0.0, 0.3815], ["Ga", 0.6667, 0.3333, 0.3815], ["Ga", 0.8333, 0.6667, 0.3815], ["Ga", 0.8333, 0.1667, 0.3815], ["N", 0.1667, 0.6667, 0.3677], ["N", 0.3333, 1.0, 0.3677], ["N", 0.1667, 0.1667, 0.3677], ["N", 0.3333, 0.5, 0.3677], ["N", 0.5, 0.8333, 0.3677], ["N", 0.5, 0.3333, 0.3677], ["N", 0.6667, 0.6667, 0.3677], ["N", 0.8333, 1.0, 0.3677], ["N", 0.6667, 0.1667, 0.3677], ["N", 0.8333, 0.5, 0.3677], ["N", 0.0, 0.8333, 0.3677], ["N", 1.0, 0.3333, 0.3677], ["H", 0.3333, 1.0, 0.3457], ["H", 0.1667, 0.1667, 0.3457], ["H", 0.3333, 0.5, 0.3457], ["H", 0.5, 0.8333, 0.3457], ["H", 0.6667, 0.6667, 0.3457], ["H", 0.6667, 0.1667, 0.3457], ["H", 0.8333, 0.5, 0.3457], ["H", 0.0, 0.8333, 0.3457], ["H", 1.0, 0.3333, 0.3457], ["Ga", 0.0094, 0.5074, 0.0004], ["Ga", 0.1675, 0.836, 0.9995], ["Ga", 0.0003, 0.0023, 0.9999], ["Ga", 0.1706, 0.3335, 0.0029], ["Ga", 0.3384, 0.6745, 0.0009], ["Ga", 0.3285, 0.1597, 0.0005], ["Ga", 0.4987, 0.4982, 0.0009], ["Ga", 0.67, 0.8365, 0.999], ["Ga", 0.5086, 0.008, 0.998], ["Ga", 0.6711, 0.3364, 0.0007], ["Ga", 0.8349, 0.6705, 0.0012], ["Ga", 0.8414, 0.1764, 0.9995], ["N", 0.1717, 0.6738, 0.0146], ["N", 0.3375, 0.9988, 0.0133], ["N", 0.1661, 0.1648, 0.0152], ["N", 0.3365, 0.5053, 0.014], ["N", 0.5072, 0.8401, 0.0136], ["N", 0.4993, 0.3293, 0.0136], ["N", 0.6653, 0.6676, 0.014], ["N", 0.8352, 0.0054, 0.0129], ["N", 0.674, 0.1731, 0.014], ["N", 0.8391, 0.5045, 0.0133], ["N", 0.002, 0.8359, 0.0142], ["N", 0.0061, 0.34, 0.0147], ["Ga", 0.1674, 0.668, 0.0563], ["Ga", 0.3342, 0.9994, 0.0556], ["Ga", 0.1663, 0.1657, 0.0567], ["Ga", 0.334, 0.5014, 0.0563], ["Ga", 0.5016, 0.835, 0.0556], ["Ga", 0.4997, 0.3322, 0.056], ["Ga", 0.6662, 0.6673, 0.0561], ["Ga", 0.8334, 0.0009, 0.0555], ["Ga", 0.6674, 0.167, 0.0559], ["Ga", 0.8344, 0.5006, 0.0559], ["Ga", 0.0008, 0.8339, 0.0561], ["Ga", 0.0001, 0.334, 0.0564], ["N", 0.0, 0.5, 0.0699], ["N", 0.1667, 0.8333, 0.0699], ["N", 0.0, 0.0, 0.0699], ["N", 0.1667, 0.3333, 0.0699], ["N", 0.3333, 0.6667, 0.0699], ["N", 0.3333, 0.1667, 0.0699], ["N", 0.5, 0.5, 0.0699], ["N", 0.6667, 0.8333, 0.0699], ["N", 0.5, 0.0, 0.0699], ["N", 0.6667, 0.3333, 0.0699], ["N", 0.8333, 0.6667, 0.0699], ["N", 0.8333, 0.1667, 0.0699], ["Ga", 0.0, 0.5, 0.1122], ["Ga", 0.1667, 0.8333, 0.1122], ["Ga", 0.0, 0.0, 0.1122], ["Ga", 0.1667, 0.3333, 0.1122], ["Ga", 0.3333, 0.6667, 0.1122], ["Ga", 0.3333, 0.1667, 0.1122], ["Ga", 0.5, 0.5, 0.1122], ["Ga", 0.6667, 0.8333, 0.1122], ["Ga", 0.5, 0.0, 0.1122], ["Ga", 0.6667, 0.3333, 0.1122], ["Ga", 0.8333, 0.6667, 0.1122], ["Ga", 0.8333, 0.1667, 0.1122], ["N", 0.1667, 0.6667, 0.126], ["N", 0.3333, 1.0, 0.126], ["N", 0.1667, 0.1667, 0.126], ["N", 0.3333, 0.5, 0.126], ["N", 0.5, 0.8333, 0.126], ["N", 0.5, 0.3333, 0.126], ["N", 0.6667, 0.6667, 0.126], ["N", 0.8333, 1.0, 0.126], ["N", 0.6667, 0.1667, 0.126], ["N", 0.8333, 0.5, 0.126], ["N", 0.0, 0.8333, 0.126], ["N", 1.0, 0.3333, 0.126], ["Ga", 0.1667, 0.6667, 0.1682], ["Ga", 0.3333, 1.0, 0.1682], ["Ga", 0.1667, 0.1667, 0.1682], ["Ga", 0.3333, 0.5, 0.1682], ["Ga", 0.5, 0.8333, 0.1682], ["Ga", 0.5, 0.3333, 0.1682], ["Ga", 0.6667, 0.6667, 0.1682], ["Ga", 0.8333, 1.0, 0.1682], ["Ga", 0.6667, 0.1667, 0.1682], ["Ga", 0.8333, 0.5, 0.1682], ["Ga", 0.0, 0.8333, 0.1682], ["Ga", 1.0, 0.3333, 0.1682], ["N", 0.0, 0.5, 0.1821], ["N", 0.1667, 0.8333, 0.1821], ["N", 0.0, 0.0, 0.1821], ["N", 0.1667, 0.3333, 0.1821], ["N", 0.3333, 0.6667, 0.1821], ["N", 0.3333, 0.1667, 0.1821], ["N", 0.5, 0.5, 0.1821], ["N", 0.6667, 0.8333, 0.1821], ["N", 0.5, 0.0, 0.1821], ["N", 0.6667, 0.3333, 0.1821], ["N", 0.8333, 0.6667, 0.1821], ["N", 0.8333, 0.1667, 0.1821], ["Ga", 0.0, 0.5, 0.2243], ["Ga", 0.1667, 0.8333, 0.2243], ["Ga", 0.0, 0.0, 0.2243], ["Ga", 0.1667, 0.3333, 0.2243], ["Ga", 0.3333, 0.6667, 0.2243], ["Ga", 0.3333, 0.1667, 0.2243], ["Ga", 0.5, 0.5, 0.2243], ["Ga", 0.6667, 0.8333, 0.2243], ["Ga", 0.5, 0.0, 0.2243], ["Ga", 0.6667, 0.3333, 0.2243], ["Ga", 0.8333, 0.6667, 0.2243], ["Ga", 0.8333, 0.1667, 0.2243], ["N", 0.1667, 0.6667, 0.2381], ["N", 0.3333, 1.0, 0.2381], ["N", 0.1667, 0.1667, 0.2381], ["N", 0.3333, 0.5, 0.2381], ["N", 0.5, 0.8333, 0.2381], ["N", 0.5, 0.3333, 0.2381], ["N", 0.6667, 0.6667, 0.2381], ["N", 0.8333, 1.0, 0.2381], ["N", 0.6667, 0.1667, 0.2381], ["N", 0.8333, 0.5, 0.2381], ["N", 0.0, 0.8333, 0.2381], ["N", 1.0, 0.3333, 0.2381], ["H", 0.3333, 1.0, 0.2602], ["H", 0.1667, 0.1667, 0.2602], ["H", 0.3333, 0.5, 0.2602], ["H", 0.5, 0.8333, 0.2602], ["H", 0.6667, 0.6667, 0.2602], ["H", 0.6667, 0.1667, 0.2602], ["H", 0.8333, 0.5, 0.2602], ["H", 0.0, 0.8333, 0.2602], ["H", 1.0, 0.3333, 0.2602], ["O", 0.2028, 0.3519, 0.7983], ["O", 0.459, 0.4946, 0.8695], ["O", 0.2728, 0.1178, 0.962], ["O", 0.5474, 0.2812, 0.8421], ["O", 0.1575, 0.9906, 0.7849], ["O", 0.6982, 0.6956, 0.9101], ["Al", 0.1768, 0.0722, 0.871], ["O", 0.0949, 0.6711, 0.7417], ["O", 0.5358, 0.5726, 0.7992], ["Al", 0.454, 0.0559, 0.7213], ["Al", 0.5618, 0.6641, 0.8844], ["O", 0.4706, 0.0828, 0.8011], ["Al", 0.2, 0.7071, 0.9426], ["O", 0.0596, 0.0629, 0.6899], ["O", 0.3821, 0.1431, 0.7405], ["O", 0.6352, 0.2824, 0.645], ["Al", 0.3048, 0.7197, 0.8879], ["O", 0.154, 0.5782, 0.911], ["O", 0.328, 0.2702, 0.6928], ["O", 0.4838, 0.4574, 0.9616], ["Al", 0.515, 0.9778, 0.7791], ["O", 0.6818, 0.0217, 0.9099], ["O", 0.8568, 0.9621, 0.7552], ["Al", 0.3893, 0.5779, 0.7271], ["O", 0.4945, 0.1314, 0.6872], ["O", 0.3928, 0.436, 0.7465], ["N", 0.4998, 0.3549, 0.9121], ["O", 0.8868, 0.6098, 0.7003], ["O", 0.7217, 0.6072, 0.8545], ["Al", 0.4681, 0.1045, 0.8387], ["O", 0.1497, 0.8268, 0.9586], ["Zr", 0.6113, 0.3992, 0.8748], ["O", 0.1753, 0.319, 0.9635], ["O", 0.3298, 0.1829, 0.6449], ["O", 0.1979, 0.0849, 0.9097], ["Al", 0.1131, 0.5106, 0.7329], ["O", 0.3303, 0.901, 0.7676], ["Zr", 0.342, 0.8385, 0.6651], ["O", 0.8952, 0.319, 0.8481], ["O", 0.6565, 0.9927, 0.6889], ["O", 0.5536, 0.7555, 0.739], ["Zr", 0.8931, 0.7189, 0.883], ["O", 0.9189, 0.3058, 0.9063], ["Al", 0.5634, 0.8978, 0.719], ["Al", 0.1818, 0.1801, 0.6644], ["O", 0.7083, 0.8272, 0.6448], ["O", 0.0345, 0.8923, 0.7302], ["O", 0.8682, 0.0651, 0.8522], ["Al", 0.8819, 0.7451, 0.7167], ["O", 0.1952, 0.3438, 0.6496], ["Zr", 0.0604, 0.2723, 0.833], ["N", 0.181, 0.228, 0.8575], ["Al", 0.3187, 0.2625, 0.7304], ["O", 0.2265, 0.3724, 0.9115], ["Al", 0.9139, 0.96, 0.8314], ["Al", 0.1573, 0.1649, 0.7851], ["O", 0.0588, 0.715, 0.805], ["Al", 0.8238, 0.8192, 0.9423], ["Zr", 0.1726, 0.8097, 0.8394], ["Zr", 0.7036, 0.1972, 0.9351], ["O", 0.8751, 0.2307, 0.9602], ["O", 0.4706, 0.529, 0.6427], ["Al", 0.3136, 0.5108, 0.6674], ["O", 0.8026, 0.6691, 0.9619], ["Al", 0.1232, 0.9641, 0.9405], ["O", 0.9605, 0.3685, 0.7443], ["Zr", 0.0699, 0.3805, 0.9376], ["O", 0.504, 0.9865, 0.6432], ["Al", 0.5086, 0.8477, 0.8359], ["Zr", 0.9982, 0.476, 0.8771], ["Zr", 0.0365, 0.7864, 0.768], ["Zr", 0.8132, 0.4684, 0.6701], ["Al", 0.3416, 0.0838, 0.7776], ["N", 0.5514, 0.0374, 0.9583], ["O", 0.2821, 0.6131, 0.7513], ["O", 0.1915, 0.8431, 0.6464], ["Zr", 0.8527, 0.0005, 0.6706], ["O", 0.016, 0.0661, 0.6407], ["O", 0.9655, 0.4901, 0.6454], ["N", 0.3297, 0.7733, 0.8494], ["O", 0.6776, 0.8359, 0.958], ["Zr", 0.7101, 0.7942, 0.769], ["O", 0.8985, 0.1103, 0.7114], ["Al", 0.6473, 0.1322, 0.6651], ["O", 0.3162, 0.6575, 0.6474], ["O", 0.451, 0.7088, 0.9014], ["Zr", 0.3201, 0.2842, 0.935], ["O", 0.769, 0.2794, 0.6913], ["O", 0.0077, 0.0966, 0.8069], ["O", 0.3482, 0.2449, 0.7881], ["O", 0.4639, 0.6059, 0.6922], ["O", 0.6915, 0.354, 0.9599], ["O", 0.2932, 0.0251, 0.8525], ["O", 0.1478, 0.1784, 0.7466], ["O", 0.9791, 0.9671, 0.9606], ["Zr", 0.7528, 0.1376, 0.872], ["O", 0.7923, 0.81, 0.8116], ["Al", 0.0057, 0.0422, 0.727], ["O", 0.2142, 0.4999, 0.7033], ["Al", 0.6445, 0.6626, 0.8281], ["N", 0.0446, 0.6787, 0.8699], ["O", 0.6633, 0.2424, 0.8924], ["O", 0.7806, 0.6089, 0.6433], ["O", 0.9667, 0.8401, 0.9179], ["O", 0.8216, 0.6987, 0.7553], ["Al", 0.2758, 0.3985, 0.8746], ["Al", 0.2791, 0.7674, 0.7426], ["Al", 0.3835, 0.4224, 0.7862], ["O", 0.7865, 0.8033, 0.6964], ["O", 0.3473, 0.7128, 0.9617], ["O", 0.5973, 0.7635, 0.8513], ["O", 0.6061, 0.441, 0.6824], ["O", 0.1649, 0.4628, 0.8605], ["N", 0.6013, 0.0538, 0.7442], ["N", 0.3782, 0.8614, 0.7106], ["Al", 0.4732, 0.2693, 0.6711], ["O", 0.0644, 0.5357, 0.9613], ["O", 0.7967, 0.1314, 0.646], ["Zr", 0.8053, 0.2046, 0.7263], ["O", 0.5757, 0.0288, 0.8484], ["Zr", 0.6402, 0.635, 0.6691], ["Zr", 0.5197, 0.8651, 0.9355], ["Zr", 0.6573, 0.4953, 0.938], ["O", 0.0134, 0.9146, 0.856], ["O", 0.3248, 0.8358, 0.9165], ["O", 0.8025, 0.5167, 0.9005], ["O", 0.5623, 0.8735, 0.7988]]}, "definitions": "The barrier for holes is the channel's valence edge less the insulator's, and that for electrons is the insulator's conduction edge less the channel's. By our own rule, the glass's valence edge passes over one filled level for every 20 anions, which in oxides usually puts it 0.2 to 0.7 eV under the highest, and with nitrogen can put it further. Its conduction edge passes over up to as many empty levels that are spread over fewer than ten atoms.", "run_times": ["r²SCAN and HSE06 on the channel's crystal (4 atoms): 11 s on 16 vCPUs (Intel Xeon).", "melt, quench and vibrations of the glass with PET-MAD, 6 runs (118 atoms): 1,166 to 4,016 s each on 4 vCPUs (AMD EPYC, Intel Xeon).", "r²SCAN relaxation of the glass in the DFT code, 6 runs (118 atoms): 136 to 766 s each on 16 vCPUs (AMD EPYC, Intel Xeon).", "levels of the glass in the DFT code, once with HSE06 and twice with dielectric-dependent PBE0, 6 runs (118 atoms): 195 to 764 s each on 16 vCPUs (AMD EPYC, Intel Xeon).", "melt and quench of the insulator on the channel with PET-MAD, 10 runs (295 atoms): 1,204 to 1,750 s each on 16 vCPUs (AMD EPYC, Intel Xeon).", "r²SCAN relaxation of the stack in the DFT code, 10 runs (385 atoms): 396 to 827 s each on 16 vCPUs (Intel Xeon)."]}